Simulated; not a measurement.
{"formula": "Co3Ni", "space_group": "R-3m", "property": "Bader charges", "method": {"name": "r²SCAN, with Bader's analysis of the density", "program": "our DFT code", "known_error": "In our tests on over 100 crystals, our DFT code's and VASP's mean charges of an element differed by 0.01 e in the median, and by about 0.3 e at most, in perchlorates, where our DFT code's match a calculation with all the electrons."}, "notes": ["Sites are numbered by element in the order of the structure's list, and are given only where an element's atoms differ by 0.05 e or more.", "A Bader charge is not an oxidation state: in a salt it's usually smaller, and in an alloy it also counts how the atoms share the space.", "Our own script averages the atoms' charges, and gives any maximum of the density on a bond between two like atoms of a non-metal or metalloid to those atoms.", "Electrons between the atoms, as in an electride, count as an atom's unless the density has a maximum there.", "The remaining notes are on the crystal's structure and ground state.", "r²SCAN puts the magnetic metals Cr, Fe and Co too low in energy beside many of their compounds, so one that has been made can seem unstable, most of all where that element is among its competing phases.", "r²SCAN can give a metal moments that are too large, or that the real one lacks, and can choose the wrong order."], "caution": "The crystal's structure or ground state is in some doubt; see the notes after the results.", "values": {"mean_charges_e": {"Co": 0.03, "Ni": -0.09}, "charges_of_unlike_sites_e": {"Co1": -0.01, "Co2": 0.05}, "mean_basin_volumes_Å3": {"Co": 10.7, "Ni": 10.8}}, "structure": {"cell": {"a": 2.466, "c": 24.348}, "sites": [["Co", "3a", 0, 0, 0], ["Co", "6c", 0, 0, 0.2502], ["Ni", "3b", 0, 0, 0.5]], "relaxed_in": "r²SCAN", "starting_structure": "a calculated one from the Alexandria database"}, "ground_state": {"method": "r²SCAN", "program": "our DFT code", "energy_above_hull_meV_per_atom": 36, "magnetic_order": "ferromagnetic"}, "notes_on_the_results": {"notes": ["The remaining notes are on the crystal's structure and ground state.", "The crystal lies 36 meV per atom above another structure of this formula, one from the Materials Project in space group P6_3/mmc."]}, "run_times": {"this_property": ["Our DFT code, r²SCAN single point with Bader charges (4 atoms, 5,488 k-points, spin-polarised): 35 s on 16 vCPUs (AMD EPYC)."]}}